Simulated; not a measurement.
{"formula": "BaAuSb", "space_group": "P6_3/mmc", "property": "phonon-limited electrical resistivity", "method": {"name": "An attempt at harmonic phonons and their coupling to the electrons by linear response in r²SCAN, without spin–orbit coupling, and then at the Boltzmann equation, whose result our own script scales to the converged plasma energy", "program": "dft"}, "notes": ["Spin–orbit coupling is left out, which may matter with Au.", "The second relaxation and the linear response have no dispersion forces."], "caution": "Some of these results are doubtful; see the notes after them.", "structure": {"cell": {"a": 4.779, "c": 9.3}, "sites": [["Ba", "2a", 0, 0, 0], ["Au", "2c", "1/3", "2/3", 0.25], ["Sb", "2d", "1/3", "2/3", 0.75]], "relaxed_in": "r²SCAN+rVV10", "starting_structure": "a measured one from the Crystallography Open Database"}, "values": {"resistivity_300K_microohm_cm": null}, "ground_state": {"method": "r²SCAN+rVV10", "program": "dft", "energy_above_hull_meV_per_atom": 0, "magnetic_order": "none"}, "notes_on_the_results": {"notes": ["No value is given. It is a semimetal or a poor metal, with a plasma energy of 1.1 eV in r²SCAN, whose few carriers depend too much on the functional and the mesh.", "The run's numbers follow all the same. They may be far off.", "The DFT code relaxed the crystal again in r²SCAN, where its volume is 2.0% larger. Linear response gave its harmonic phonons and their coupling to the electrons, on a mesh that stands for a supercell 14 Å wide. The electrons' smearing of 0.4 eV, with which the phonons were calculated, can hide a weak charge-density wave. For the sums over the Fermi surface, the phonons and their coupling were interpolated onto a much denser mesh.", "By the Boltzmann equation, phonons give a perfect crystal 35.1 μΩ cm at 300 K, as the inverse of its mean conductivity. It is 24.1 in the plane of a and b, and 401 along c.", "Carriers, in r²SCAN: a plasma energy of 1.12 eV, 0.03 states per eV per atom at the Fermi level, and a root mean square speed of 0.77 × 10⁶ m/s. The plasma energy is a root mean square over directions. It is 1.35 in the plane of a and b, and 0.359 along c.", "Scattering: λ = 0.04, and λ_tr = 0.04 with each collision counted by how much it turns the current. Half of λ_tr comes from phonons under 13.7 meV. The lifetime, by Drude's formula, is 111 fs.", "In μΩ cm, the resistivity is 1207 λ_tr over the square of the plasma energy in eV, times 0.98 for how fully 300 K excites the phonons, and times 1.03 for the rest: the current favours the states that scatter least, and the bands change within kT of the Fermi level. With only the temperature and the phonons' excitation changed, as in Ziman's formula, it rises by 0.347% per K at 300 K, and falls to 6.87 μΩ cm at 77 K, where that formula errs high. Half of the resistivity at 77 K comes from phonons under 13.1 meV.", "The mean free path, weighted by the current, is 95.6 nm. A square wire 8 nm wide along the best of three directions at right angles would have 209 μΩ cm, if its walls scatter every electron diffusely. Wires in other directions may differ: in our two tests on cubic metals, they gave up to 7% more in NiAl, and about twice as much in ReO₃.", "By Drude's formula, the resistivity is scaled from the plasma energy on the Fermi surface's mesh to the converged one. The mean free path isn't scaled, and its change with the mesh isn't given. With an eighth of the points on the mesh for the Fermi surface, the resistivity comes out 9% lower, and changes by up to 9% along single directions, and the wire's differs by 2%. That is usually mostly the coarser mesh's own error, and no error bar. The full mesh's density of states is within 3% of the converged one. The phonons' own mesh wasn't refined. At q = (0.5, 0, 0) and q = (0.5, 0, 0.5) in the reciprocal axes of the cell that is given, where a distortion would double the primitive cell, the phonons are merely interpolated, so an instability there could be missed.", "The remaining notes are on the crystal's structure and ground state.", "Learned potentials relaxed some other structures of this formula and put them higher, and DFT didn't calculate them, so one may still be lower."], "on_the_method": {"known_error": "In our tests it gave 0.35 to 1.6 times the measured resistivities of 37 compounds, and typically 0.85 times. Those runs had passed the checks that this one failed."}}, "run_times": {"this_property": ["r²SCAN single point, 2 runs (6 atoms): 4 s (75 k-points) and 41 s (726 k-points) on 4 vCPUs.", "r²SCAN relaxation, 2 runs (6 atoms): 12 s (144 k-points, 4 steps) and 12 s (256 k-points, 3 steps) on 4 vCPUs (AMD EPYC).", "r²SCAN DFPT electron–phonon coupling with its ground state, Boltzmann resistivity and Eliashberg equations (6 atoms, 144 k-points, 18-point q-mesh, 3,888-point fine k- and q-mesh): 27 min on 32 vCPUs (AMD EPYC).", "Together these used 14 vCPU-hours."]}}